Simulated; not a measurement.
{"formula": "KBePO4", "space_group": "Pna2_1", "property": "band gap under pressure", "method": {"name": "r²SCAN, from cells of slightly less and more volume with the shape and atoms relaxed, at 0 K", "program": "dft", "known_error": "In our tests of r²SCAN on nine mostly stiff crystals without moments, the gap's dE/d ln V was on average 1.0 eV from the measured one and its dE/dP 7 meV per GPa, though a soft crystal's error per GPa can be many times that."}, "notes": ["The remaining notes are on the crystal's structure and ground state.", "The gap in r²SCAN is typically 20 to 30% too narrow, by our tests."], "structure": {"cell": {"a": 8.342, "b": 8.503, "c": 4.93}, "sites": [["K", "4a", 0.0019, 0.2133, 0], ["Be", "4a", 0.1836, 0.4113, 0.5112], ["P", "4a", 0.191, 0.5813, 0.0126], ["O", "4a", 0.009, 0.5914, 0.0126], ["O", "4a", 0.241, 0.2388, 0.6096], ["O", "4a", 0.2474, 0.043, 0.2255], ["O", "4a", 0.2486, 0.4513, 0.2085]], "relaxed_in": "r²SCAN", "starting_structure": "a measured one from the Crystallography Open Database"}, "values": {"gap_slope_with_pressure_meV_per_GPa": 109, "gap_slope_with_log_volume_eV": -6.56, "least_direct_gap_slope_with_log_volume_eV": -6.56, "hydrostatic_bulk_modulus_GPa": 60.0}, "ground_state": {"method": "r²SCAN", "program": "dft", "energy_above_hull_meV_per_atom": 0, "band_gap_eV": 6.07, "magnetic_order": "none"}, "notes_on_the_results": {"notes": ["With 2% less and more volume (steps of 0.02 in ln V), and the shape and atoms relaxed, the pressure changes by +1.26 and −1.13 GPa, which is a bulk modulus of 60.0 GPa. Each 1% of volume changes a by 0.57%, b by 0.26% and c by 0.17%.", "The r²SCAN gap changes by +133 meV when squeezed and by −130 meV when stretched, so dE/d ln V is −6.56 eV and dE/dP is 109.3 meV per GPa.", "The gap stays direct, so the least direct gap has nearly the same slope."]}, "run_times": {"this_property": ["r²SCAN relaxation in a fixed cell, 6 runs (28 atoms, 128 k-points): from 24 s (2 steps) to 45 s (6 steps) on 16 vCPUs (AMD EPYC), summing to 3.8 min.", "r²SCAN single point with band energies, 3 runs (28 atoms, 24 k-points, bands at 46 k-points): 14 to 16 s each on 16 vCPUs, summing to 46 s.", "Together these used 73 vCPU-minutes."]}}